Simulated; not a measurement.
{"formula": "HgAs2", "space_group": "C2/m", "property": "surface energy and work function", "of": {"face": "(1 0 -1)", "termination": "half a plane of Hg, with As at 0.51 Å beneath it as cut"}, "method": {"name": "r²SCAN+rVV10 on a slab", "program": "dft", "known_error": "In our r²SCAN tests, work functions were 0.2 eV too low on average and up to 0.7 (37 faces of 16 crystals), and five elements' mean surface energies within 21% of measurement; compounds' are untested."}, "notes": ["The surface stress is rough: in our test on one face of a metal, it went from 0.8 to 1.9 N/m with the mesh and the thickness.", "Layers, chains or molecules can stay where the learned potential left them, with forces under the limit, so the outer atoms' moves are unsure.", "The cut leaves half of one plane on each side, and a face that ends in a whole plane can have very different values.", "The cut breaks 2.7 Hg–As (2.59 Å) bonds per nm², besides 8.2 Hg–As (3.37 Å) contacts, for the two new faces together.", "The slab is bare and stoichiometric. A learned potential (PET-OMat) chose its cut and starting positions, from which r²SCAN+rVV10 relaxed it. A reconstruction may have been missed, and no other thickness was tried.", "The values leave out spin–orbit coupling."], "structure": {"cell": {"a": 11.169, "b": 3.526, "c": 4.383, "beta": 112.46}, "sites": [["Hg", "2a", 0, 0, 0], ["As", "4i", 0.1919, 0, 0.8076]], "relaxed_in": "r²SCAN+rVV10", "starting_structure": "a calculated one from the Alexandria database", "slab": {"atoms": 42, "thickness_A": 15.3, "surface_cell": {"a": 3.53, "b": 20.64, "gamma": 90.0}}}, "values": {"surface_energy_J_per_m2": 0.5, "work_function_eV": 4.61, "tensile_surface_stress_averaged_over_directions_N_per_m": -0.2, "outer_atoms_move_out_from_slab_middle_A": {"Hg": -0.07}}, "ground_state": {"method": "r²SCAN+rVV10", "program": "dft", "energy_above_hull_meV_per_atom": 55, "magnetic_order": "none"}, "notes_on_the_results": {"notes": ["Another cut of this face gives 0.5 J/m², as the mean of its two sides.", "The remaining notes are on the crystal's structure and ground state.", "Another structure of this formula, one built by analogy with a form of CdAs₂, in space group I4_122, lies 17 meV per atom below the crystal."]}, "run_times": {"this_property": ["The learned potential PET-OMat, first guess at the structure, which DFT may not use (3 atoms): 9 s on 4 vCPUs (Intel Xeon).", "The learned potential PET-OMat, screening and relaxations of candidate slabs, 2 runs (at most 112 atoms): 47 s (1 face) and 2.8 min (13 faces) on 16 vCPUs (AMD EPYC).", "r²SCAN+rVV10 relaxation in a fixed cell, 3 runs (cell with vacuum): from 29 s (12 atoms, 121 k-points, 5 steps) to 1.9 min (42 atoms, 22 k-points, 10 steps) on 16 vCPUs, summing to 3.7 min.", "r²SCAN+rVV10 single point, 6 runs: from 12 s (3 atoms, 16×16×16 k-mesh) to 60 s (42 atoms, 48 k-points, cell with vacuum) on 16 vCPUs, summing to 3.2 min.", "Together these used 2.8 vCPU-hours.", "These runs were for 3 cuts of its faces together."]}}